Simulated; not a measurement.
{"formula": "C20H20CoN6O10", "space_group": "P-1", "property": "electric field gradients and quadrupole couplings", "method": {"name": "r²SCAN+rVV10", "program": "dft", "known_error": "In our tests on 74 crystals, none a known magnet or with a U, 83 quadrupole couplings lay typically 10% from the measured ones, but small ones can be far off, and in four salts with nearly degenerate d orbitals Fe's Mössbauer splittings were mostly 1.6 to 3 times too large."}, "notes": ["The gradients are for atoms at rest. Vzz is the tensor's principal value of largest size. A coupling is the size of eQVzz/h, for the isotope's tabulated quadrupole moment Q (Stone, IAEA, INDC(NDS)-0833, 2021). A site's number counts its element's sites in the structure's order.", "The gradients are those of the magnetic state, whose order, uneven filling of the orbitals or slight distortion can give a site a gradient or an asymmetry that the structure's symmetry forbids. Where it makes a site's atoms differ, the largest is given. An NQR line leaves out the hyperfine field of that order, which would split it.", "Our tests had no ²H, and no ¹⁴N in a molecule. Where water or a CH₃, NH₃ or NH₄ group turns, a measured coupling is an average, and can be far smaller.", "The remaining notes are on the crystal's structure and ground state.", "Without a U, the gap in r²SCAN+rVV10 of a compound with moments on an open d shell can be several times too narrow.", "r²SCAN+rVV10 can choose the wrong magnetic order, or give one to a crystal that really has none."], "caution": "Some of these results are doubtful; see the notes after them.", "structure": {"cell": {"a": 5.573, "b": 7.725, "c": 12.499, "alpha": 78.4, "beta": 89.89, "gamma": 88.98}, "sites": [["Co", "1a", 0, 0, 0], ["C", "2i", 0.0594, 0.6195, 0.1254], ["C", "2i", 0.1756, 0.9978, 0.2297], ["C", "2i", 0.2167, 0.894, 0.43], ["C", "2i", 0.2853, 0.5083, 0.8882], ["C", "2i", 0.2986, 0.3365, 0.9426], ["C", "2i", 0.312, 0.8958, 0.3265], ["C", "2i", 0.3344, 0.8085, 0.5236], ["C", "2i", 0.3527, 0.2838, 0.591], ["C", "2i", 0.4491, 0.2769, 0.4891], ["C", "2i", 0.4743, 0.1967, 0.6836], ["O", "2i", 0.0055, 0.9137, 0.7508], ["O", "2i", 0.133, 0.4457, 0.4029], ["O", "2i", 0.248, 0.9864, 0.135], ["O", "2i", 0.2894, 0.9121, 0.9157], ["O", "2i", 0.389, 0.3372, 0.3024], ["N", "2i", 0.0579, 0.5333, 0.846], ["N", "2i", 0.0816, 0.2578, 0.9339], ["N", "2i", 0.3148, 0.3597, 0.3914], ["H", "2i", 0.0099, 0.3509, 0.1979], ["H", "2i", 0.0473, 0.9623, 0.434], ["H", "2i", 0.2422, 0.6368, 0.1484], ["H", "2i", 0.1856, 0.3549, 0.5965], ["H", "2i", 0.2058, 0.9051, 0.8465], ["H", "2i", 0.2637, 0.8093, 0.6043], ["H", "2i", 0.4132, 0.6126, 0.8763], ["H", "2i", 0.4475, 0.2648, 0.9866], ["H", "2i", 0.4416, 0.9725, 0.897], ["H", "2i", 0.402, 0.2012, 0.7635]], "relaxed_in": "r²SCAN+rVV10", "starting_structure": "a measured one from the Crystallography Open Database"}, "values": {"sites": {"Co": {"Vzz_1e21_V_per_m2": 11.1, "asymmetry": 0.86, "Vzz_axis": "at 72° to its shortest bond (to N)", "isotope": "59Co", "quadrupole_coupling_size_MHz": 112, "highest_NQR_line_MHz": 22.2}, "C1": {"Vzz_1e21_V_per_m2": -1.99, "asymmetry": 0.03}, "C2": {"Vzz_1e21_V_per_m2": 3.6, "asymmetry": 0.3}, "C3": {"Vzz_1e21_V_per_m2": 3.32, "asymmetry": 0.06}, "C4": {"Vzz_1e21_V_per_m2": -2.55, "asymmetry": 0.33}, "C5": {"Vzz_1e21_V_per_m2": -2.11, "asymmetry": 0.02}, "C6": {"Vzz_1e21_V_per_m2": 3.08, "asymmetry": 0.31}, "C7": {"Vzz_1e21_V_per_m2": 3.35, "asymmetry": 0.27}, "C8": {"Vzz_1e21_V_per_m2": 3.34, "asymmetry": 0.3}, "C9": {"Vzz_1e21_V_per_m2": -3.18, "asymmetry": 0.6}, "C10": {"Vzz_1e21_V_per_m2": 3.3, "asymmetry": 0.08}, "O1": {"Vzz_1e21_V_per_m2": -13.3, "asymmetry": 0.49, "isotope": "17O", "quadrupole_coupling_size_MHz": 8.21, "highest_NQR_line_MHz": 2.36}, "O2": {"Vzz_1e21_V_per_m2": -22.6, "asymmetry": 0.63, "isotope": "17O", "quadrupole_coupling_size_MHz": 14.0, "highest_NQR_line_MHz": 3.93}, "O3": {"Vzz_1e21_V_per_m2": -12.1, "asymmetry": 0.67, "isotope": "17O", "quadrupole_coupling_size_MHz": 7.47, "highest_NQR_line_MHz": 2.09}, "O4": {"Vzz_1e21_V_per_m2": -12.4, "asymmetry": 0.82, "isotope": "17O", "quadrupole_coupling_size_MHz": 7.65, "highest_NQR_line_MHz": 2.09}, "O5": {"Vzz_1e21_V_per_m2": -21.9, "asymmetry": 0.69, "isotope": "17O", "quadrupole_coupling_size_MHz": 13.6, "highest_NQR_line_MHz": 3.79}, "N1": {"Vzz_1e21_V_per_m2": -3.89, "asymmetry": 0.38, "isotope": "14N", "quadrupole_coupling_size_MHz": 1.92, "highest_NQR_line_MHz": 1.62}, "N2": {"Vzz_1e21_V_per_m2": -5.39, "asymmetry": 0.4, "isotope": "14N", "quadrupole_coupling_size_MHz": 2.66, "highest_NQR_line_MHz": 2.27}, "N3": {"Vzz_1e21_V_per_m2": -2.49, "asymmetry": 0.07, "isotope": "14N", "quadrupole_coupling_size_MHz": 1.23, "highest_NQR_line_MHz": 0.945}, "H1": {"Vzz_1e21_V_per_m2": 3.25, "asymmetry": 0.12, "isotope": "2H", "quadrupole_coupling_size_MHz": 0.224, "highest_NQR_line_MHz": 0.175}, "H2": {"Vzz_1e21_V_per_m2": 2.92, "asymmetry": 0.04, "isotope": "2H", "quadrupole_coupling_size_MHz": 0.202, "highest_NQR_line_MHz": 0.153}, "H3": {"Vzz_1e21_V_per_m2": 2.92, "asymmetry": 0.08, "isotope": "2H", "quadrupole_coupling_size_MHz": 0.202, "highest_NQR_line_MHz": 0.156}, "H4": {"Vzz_1e21_V_per_m2": 2.8, "asymmetry": 0.04, "isotope": "2H", "quadrupole_coupling_size_MHz": 0.193, "highest_NQR_line_MHz": 0.147}, "H5": {"Vzz_1e21_V_per_m2": 2.83, "asymmetry": 0.12, "isotope": "2H", "quadrupole_coupling_size_MHz": 0.196, "highest_NQR_line_MHz": 0.153}, "H6": {"Vzz_1e21_V_per_m2": 2.79, "asymmetry": 0.05, "isotope": "2H", "quadrupole_coupling_size_MHz": 0.192, "highest_NQR_line_MHz": 0.147}, "H7": {"Vzz_1e21_V_per_m2": 3.01, "asymmetry": 0.1, "isotope": "2H", "quadrupole_coupling_size_MHz": 0.208, "highest_NQR_line_MHz": 0.161}, "H8": {"Vzz_1e21_V_per_m2": 2.85, "asymmetry": 0.09, "isotope": "2H", "quadrupole_coupling_size_MHz": 0.197, "highest_NQR_line_MHz": 0.152}, "H9": {"Vzz_1e21_V_per_m2": 3.44, "asymmetry": 0.11, "isotope": "2H", "quadrupole_coupling_size_MHz": 0.238, "highest_NQR_line_MHz": 0.185}, "H10": {"Vzz_1e21_V_per_m2": 2.83, "asymmetry": 0.05, "isotope": "2H", "quadrupole_coupling_size_MHz": 0.196, "highest_NQR_line_MHz": 0.149}}}, "ground_state": {"method": "r²SCAN+rVV10", "program": "dft", "energy_above_hull_meV_per_atom": 295, "magnetic_order": "ferromagnetic", "kind_of_order_is_decided_in_this_method": false}, "notes_on_the_results": {"notes": ["By Löwdin's projections, Co's d orbitals hold 7.25 electrons, and dxy + dx²−y² − (dxz + dyz)/2 − dz² is +0.35, with z along the axis of Vzz. These counts move charge from anions to cations, so they compare only between sites with like neighbours, and to about 0.03 electron. A positive imbalance makes Vzz more positive, but uneven p orbitals, which aren't counted, often outweigh it.", "Where the asymmetry is near 1, Vzz's sign and axis say little.", "The remaining notes are on the crystal's structure and ground state.", "Its volume ends 6% smaller than in the measured structure from which it began. The calculation leaves out thermal and zero-point expansion.", "The magnetic order is undecided, since the lowest states are too close to rank with confidence."]}, "run_times": {"this_property": ["r²SCAN+rVV10 single point with electric field gradients (57 atoms, 96 k-points, spin-polarised): 7.0 min on 32 vCPUs (Intel Xeon).", "r²SCAN+rVV10 single point (57 atoms, 96 k-points, spin-polarised): 6.1 min on 32 vCPUs (Intel Xeon).", "Together these used 7.0 vCPU-hours."]}}